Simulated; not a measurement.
{"formula": "LuFe6Ge6", "space_group": "P6/mmm", "property": "magnetic ground state among collinear orders", "method": {"name": "r²SCAN", "program": "dft", "known_error": "On metals of V to Ni other than oxides and halides in our tests, it told rightly whether a magnet has a net moment or is an antiferromagnet in 82 of 96, made strong magnets' net moments 14% too large on average, and gave moments to 13 of 22 that have no magnetic order. Its competing phases and elements may have used one too. Put on one zero, their energies agreed within 0.13 meV per atom in nine of ten, but about one magnetic run in fifty ended in another state."}, "notes": ["The moments are spins alone, and a site's is that within a sphere whose radius is about 0.4 of its atom's shortest bond.", "A label such as Ge3 counts that element's sites, in the structure's order.", "r²SCAN can give a metal moments that are too large, or that the real one lacks, and can choose the wrong order."], "caution": "Some of these results are doubtful; see the notes after them.", "structure": {"cell": {"a": 5.096, "c": 8.133}, "sites": [["Lu", "1a", 0, 0, 0], ["Fe", "6i", 0.5, 0, 0.2497], ["Ge", "2c", "1/3", "2/3", 0], ["Ge", "2d", "1/3", "2/3", 0.5], ["Ge", "2e", 0, 0, 0.3444]], "relaxed_in": "r²SCAN", "starting_structure": "a calculated one from the Materials Project"}, "values": {"magnetic_order": "antiferromagnetic", "kind_of_order_is_decided_in_this_method": true, "net_moment_μB_per_formula_unit": 0.0, "site_moments_μB": {"Fe": [2.54, -2.54], "Ge3": [0.04, -0.04]}, "list_of_orders": [{"order": "the ground state's order (spins opposed in none of the Fe–Fe pairs at 2.54 Å, all at 4.08 Å and all at 4.10 Å)", "energy_meV_per_magnetic_atom": -19.1}, {"order": "spins opposed in none of the Fe–Fe pairs at 2.54 Å, all at 4.08 Å and none at 4.10 Å", "energy_meV_per_magnetic_atom": -5.5}, {"order": "parallel spins", "energy_meV_per_magnetic_atom": 0}, {"order": "spins opposed in none of the Fe–Fe pairs at 2.54 Å, none at 4.08 Å and all at 4.10 Å", "energy_meV_per_magnetic_atom": 1.8}]}, "measured": ["The measured magnetic order is antiferromagnetic, on a polycrystal (quoted by Avila et al., arXiv:cond-mat/0508507, 2005).", "A real order can be non-collinear, or repeat over a longer distance than any of the few arrangements that are calculated."], "ground_state": {"method": "r²SCAN", "program": "dft", "energy_above_hull_meV_per_atom": 0}, "notes_on_the_results": {"notes": ["By their coarse meshes of k-points, the list's energies can be several meV off.", "Spins are parallel out to 2.55 Å, and opposed in all of the Fe–Fe pairs at 4.07 Å and in none at 4.41 Å. The spins form alternating (001) layers, 4.1 Å apart.", "This is the lowest state found from 14 collinear starts. The list's distances and energies, per Fe, are from rougher runs with fewer k-points, on the structure relaxed from parallel spins. With the two compared states relaxed and with the full k-points, this state lies 21 meV per Fe below parallel spins. The list leaves out further states, from +110 up."]}}